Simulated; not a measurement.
{"formula": "MgZnSeS", "space_group": "R3m", "property": "point defect", "of": {"defect": "Al on Mg's site"}, "method": {"name": "HSE06 supercell at one k-point, with the atoms held where r²SCAN left them after a search in PBEsol, and corrected for its size", "program": "VASP 6.6.1, with our DFT code for the band gap and the permittivities, and pydefect 0.10.1 for the correction"}, "notes": ["Charges from +1 to −1 were calculated, in a supercell of 48 atoms whose images lie 10.6 Å apart. There, at one mean-value k-point, away from Γ, VASP relaxed twelve defect structures with PBEsol, and then, with r²SCAN, the best at each charge that the defect held. A relaxation stops, often at its first step in the second functional, once it is predicted to gain under 4 meV more in the first or 8 meV in the second, and that gain is counted. One that runs out of steps may have up to 50 meV left. The size correction (after Kumagai and Oba) uses a static permittivity of 7.6 to 7.9 by axis.", "Only the nearest neighbours are listed, so longer bonds may be left out.", "The remaining notes are on the crystal's structure and ground state.", "The gap in r²SCAN is typically 20 to 30% too narrow, by our tests."], "caution": "Some of these results are doubtful; see the notes after them.", "structure": {"cell": {"a": 4.011, "c": 19.619}, "sites": [["Mg", "3a", 0, 0, 0], ["Zn", "3a", 0, 0, 0.4923], ["Se", "3a", 0, 0, 0.8683], ["S", "3a", 0, 0, 0.3731]], "relaxed_in": "r²SCAN", "starting_structure": "a calculated one from the Alexandria database"}, "values": {"host_band_gap_eV": 3.02, "stable_charges": [1, 0], "transition_levels": [{"charges": "+1/0", "above_valence_band_eV": 2.98, "below_conduction_band_eV": 0.04, "kind": "shallow donor"}]}, "ground_state": {"method": "r²SCAN", "program": "our DFT code", "energy_above_hull_meV_per_atom": 26, "magnetic_order": "none"}, "notes_on_the_results": {"notes": ["VASP then ran HSE06 on two of the defect's structures and on the perfect cell, with the atoms held. Those are the states that were stable in r²SCAN or might become so, and the hybrid hasn't tested any other charge. The valence-band top is the perfect cell's highest level, moved by r²SCAN's step from its k-point to the true top, and the gap of 3.0 eV is HSE06's by our DFT code.", "As the Fermi level rises through the gap, the defect's charge goes from +1 to 0. (+1/0) is shallow: no deeper state of its electron was found, and a hydrogen-like model with a calculated band mass of 0.19 free-electron masses binds it by roughly 0.042 eV. No negative state was found to be stable in the gap.", "Counting from the valence-band top, the study from r²SCAN's energies, in the same gap, has (+1/0) shallow, about 0.042 eV from the conduction-band bottom by a hydrogen-like model.", "At a charge of +1, it has 3 S at 2.30 Å and 1 Se at 2.44 Å, where Mg had 3 S at 2.44 Å and 1 Se at 2.58 Å.", "In HSE06 some of the charge is in a band at a charge of 0, so that state is left out.", "These further numbers aren't settled. A state at a charge of 0 isn't counted, since some of the charge is in a band. If it is counted, then by HSE06's own states, at +1 and 0, (+1/0) lies 0.47 eV inside the conduction band. The energy of so spread an electron depends on the cell. At its one k-point, the perfect crystal's lowest empty level lies 0.95 eV above the conduction-band bottom, and the electron gains up to 0.12 eV by exchange with itself.", "A shallow level's depth isn't the hybrid's own, since the model takes its mass and permittivity from the study in r²SCAN. HSE06 often makes so wide a gap too narrow, by a few tenths of an eV or, in the widest, by over 2 eV, so levels may lie further from one edge or both than is given, and one just inside the true gap may be missed."], "on_the_method": {"known_error": "Twenty donors' levels were 0.13 eV from measured ones on average, but the eight deeper than 0.1 eV were 0.3 off and the worst 1.2."}}, "run_times": {"this_property": ["Our DFT code, r²SCAN single point (4 atoms, 108 k-points): 4 s on 4 vCPUs (AMD EPYC).", "Our DFT code, HSE06 single point (4 atoms, 108 k-points): 11 s on 16 vCPUs (AMD EPYC).", "Our DFT code, r²SCAN single point with band energies (4 atoms, 196 k-points, bands at 4 k-points): 5 s on 4 vCPUs (AMD EPYC).", "Our DFT code, r²SCAN DFPT Γ-point phonons, permittivity and Born charges with their ground state (4 atoms, 196 k-points, further k-points of its own for the field's response): 27 s on 4 vCPUs (AMD EPYC).", "pydefect, finite-size charge corrections, 15 runs: 2 to 3 s each on 4 vCPUs (AMD EPYC), summing to 32 s.", "Its runs, timed or not, include those on the perfect crystal, and the semilocal search for the defect's structures."]}}